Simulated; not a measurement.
{"formula": "K3Li2GaF9", "space_group": "P-3m1", "property": "relaxed structure and formation energy", "method": {"name": "r²SCAN", "program": "dft", "known_error": "On oxides and halides in our tests, it missed measured formation enthalpies by 0.07 eV per atom and volumes by 1% on average. Its competing phases and elements may have used any of our builds. Put on one zero, their energies agreed within 0.13 meV per atom in nine of ten, but about one magnetic run in fifty ended in another state."}, "notes": ["A learned potential took the relaxation's first steps, and DFT finished it. No distortion of lower symmetry was looked for, except any that an order of spins or orbitals brings, so the crystal may be unstable against one.", "The hull is built from a list of measured and predicted phases of these elements, in the same method. Most of those were relaxed by a learned potential and then loosely by DFT, which in a few left the potential's cell as it was.", "The states at the Fermi level are averaged over about 0.1 eV.", "A label such as K1 counts that element's sites, in the structure's order.", "The formation energy is relative to bcc K, bcc Li, α-Ga and F₂ molecules.", "Our list of phases has no other structure of this formula, so none was compared.", "r²SCAN can give a metal moments that are too large, or that the real one lacks, and can choose the wrong order."], "caution": "Some of these results are doubtful; see the notes after them.", "structure": {"cell": {"a": 5.533, "c": 7.03}, "sites": [["K", "1a", 0, 0, 0], ["K", "2d", "1/3", "2/3", 0.3252], ["Li", "2d", "1/3", "2/3", 0.8138], ["Ga", "1b", 0, 0, 0.5], ["F", "3e", 0.5, 0, 0], ["F", "6i", 0.1609, 0.8391, 0.6562]], "relaxed_in": "r²SCAN", "before_relaxation": {"source": "a calculated one from the Alexandria database", "space_group": "P-3m1", "cell": {"a": 5.672, "c": 7.146}, "sites": [["K", "1a", 0, 0, 0], ["K", "2d", "1/3", "2/3", 0.3238], ["Li", "2d", "1/3", "2/3", 0.8205], ["Ga", "1b", 0, 0, 0.5], ["F", "3e", 0.5, 0, 0], ["F", "6i", 0.1599, 0.8401, 0.6562]]}}, "values": {"formation_energy_eV_per_atom": -2.882, "energy_above_hull_meV_per_atom": 30, "cohesive_energy_eV_per_atom": 3.98, "band_gap_eV": 0.0, "states_at_fermi_level_per_eV_per_atom": 0.2, "unenhanced_sommerfeld_coefficient_mJ_per_K2_per_mol_of_atoms": 0.47, "density_g_per_cm3": 3.31, "volume_Å3_per_atom": 12.43, "magnetic_order": "ferromagnetic", "kind_of_order_is_decided_in_this_method": false, "net_moment_μB_per_formula_unit": 1.0, "dimensions_of_bonding": 3, "is_polar": false, "nearest_neighbours_Å": {"Ga–F": 1.89, "Li–F": 1.99, "K–F": 2.77}, "neighbours": {"K1": "12 F (6 at 2.77 and 6 at 2.87 Å) [KF₁₂ cuboctahedron]", "K2": "12 F (6 at 2.77, 3 at 2.79 and 3 at 2.85 Å) [KF₁₂ cuboctahedron]", "Li": "6 F (3 at 1.99 and 3 at 2.07 Å) [LiF₆ octahedron, angles 84 to 92°]", "Ga": "6 F at 1.89 Å [GaF₆ octahedron]", "F1": "2 Li at 2.07 Å (180° apart) and 4 K (2 at 2.77 and 2 at 2.79 Å)", "F2": "1 Ga at 1.89 Å, 1 Li at 1.99 Å and 4 K (2 at 2.77, 1 at 2.85 and 1 at 2.87 Å)"}, "shortest_distances_of_other_pairs_Å": {"K–Li": 3.34, "K–Ga": 3.42, "Li–Ga": 3.88, "K–K": 3.93}, "lowest_mixture_of_other_formulas": [{"formula": "K2LiGaF6", "space_group": "Fm-3m", "share_of_atoms": 0.667, "formation_energy_eV_per_atom": -3.12, "structure_is_from": "the Materials Project"}, {"formula": "KF2", "space_group": "I4/mmm", "share_of_atoms": 0.2, "formation_energy_eV_per_atom": -2.048, "structure_is_from": "our own calculations"}, {"formula": "LiF", "space_group": "Fm-3m", "share_of_atoms": 0.133, "formation_energy_eV_per_atom": -3.171, "structure_is_from": "the Materials Project"}], "energy_above_that_mixture_meV_per_atom": 30}, "notes_on_the_results": {"notes": ["Through its 6 F, Li shares corners with 3 Li (Li–F–Li 180°) and 3 Ga. Through its 6 F, Ga shares corners with 6 Li. That count leaves out K.", "The magnetic order is undecided, since the lowest states are too close to rank with confidence.", "Its Fermi level lies about 0.2 eV below a gap of about 7.5 eV, with 1 hole between them for every 15 atoms. The crystal's carriers and moments are those of holes in its anions' p bands. A functional without exact exchange spreads such holes too far, and so can a hybrid on the same symmetric structure. A real crystal would probably trap them, on single anions or in bonds between two, and not be a magnetic metal."]}, "run_times": {"relaxation_and_ground_state": ["The learned potential PET-MAD, first guess at the structure, which DFT may not use (15 atoms): 11 s on 4 vCPUs (Intel Xeon).", "r²SCAN single point, 3 runs (15 atoms): from 7 s (144 k-points, light settings) to 11 s (144 k-points, spin-polarised, light settings) on 4 vCPUs (Intel Xeon), summing to 27 s.", "r²SCAN single point, 7 runs (spin-polarised): from 12 s (30 atoms, 72 k-points, light settings) to 27 s (30 atoms, 243 k-points) on 16 vCPUs (Intel Xeon), summing to 2.4 min.", "r²SCAN relaxation (15 atoms, 288 k-points, spin-polarised, 7 steps): 18 s on 16 vCPUs (Intel Xeon).", "r²SCAN single point with band energies, 2 runs (15 atoms, 486 k-points, spin-polarised): 6 s (bands at 6 k-points) and 11 s (bands at 131 k-points) on 16 vCPUs (AMD EPYC).", "Together these used 50 vCPU-minutes."]}}